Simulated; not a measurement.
{"series": "on Si(100)-(2×1), with one OH and one H on each dimer, and every OH on the same side of the row: ZrL₄ binds at O–H and loses L as HL", "what_changes": "the ligand L", "about": "These values are gathered from the members' own records, and the series may have further members that aren't given here. A pair of members is compared in the methods that have both. The methods disagree on it if two put it in opposite orders, each by more than any stated margin, and it's otherwise too close to tell if one is within that margin. Signs are counted likewise. A percentage is null where the mean size is within the margin. Agreement between methods doesn't show that they're right.", "quantities": [{"quantity": "the adsorption energy, in eV", "methods_and_checks": [{"for": ["Cl"], "about": "Plane-wave PAW DFT on slabs in VASP 6.6.1, with no zero-point terms. A learned potential proposed the structures, r²SCAN+rVV10 converged them, and any other method is a single point on those. This sort of step missed our check against measurements. Against 4 measured apparent activation energies, of silanes with silica's OH and of water with Al–CH₃, with zero-point terms added, r²SCAN+rVV10 was off by 0.27 eV on average (31% of their mean size), and too low in 2. On the same structures the error was 0.26 eV (30%) in HSE06-D3(BJ), 0.28 eV (33%) in rev-vdW-DF2, 0.48 eV (56%) in RPBE. Of 5 differences over 0.3 eV between those cases, r²SCAN+rVV10 had the right sign in 3, and was off by 0.45 eV (55%) on average. One reference was measured in supercritical CO₂, and one is our slope through two measured rates. No barrier of a metal precursor, or on a nitride, was checked. As a rough test of energies, one molecule's ligand exchanges in r²SCAN+rVV10 released this share of a whole cycle's measured heat, which includes the film's condensation: 72% for Al₂O₃. These checks, and any counts of repeated searches, are from calculations in our DFT code, another code. On our DFT code's structures for 81 cases, VASP's barriers and energies differed from that code's by a mean 0.016 eV in r²SCAN+rVV10 (1.4% of their mean size), by 0.009 eV or less in HSE06-D3(BJ) and RPBE (under 1%), and by 0.031 eV in rev-vdW-DF2 (3%). In the 38 quickest of 64 cases that were repeated whole, r²SCAN+rVV10's values differed by a median 0.013 eV (1%). But three of those searches ended with another path or site, and had values up to fourfold, or 1.5 eV, apart. RPBE has no dispersion term, so can put a state that dispersion binds, as it does a large adsorbed molecule, far too high. The methods' agreement is therefore also counted without it."}, {"for": ["NMe₂"], "about": "Plane-wave PAW DFT on slabs in VASP 6.6.1, with no zero-point terms. A learned potential proposed the structures, r²SCAN+rVV10 converged them, and any other method is a single point on those. This sort of step missed our check against measurements. Against 4 measured apparent activation energies, of silanes with silica's OH and of water with Al–CH₃, with zero-point terms added, r²SCAN+rVV10 was off by 0.27 eV on average (31% of their mean size), and too low in 2. On the same structures the error was 0.26 eV (30%) in HSE06-D3(BJ), 0.28 eV (33%) in rev-vdW-DF2, 0.48 eV (56%) in RPBE. Of 5 differences over 0.3 eV between those cases, r²SCAN+rVV10 had the right sign in 3, and was off by 0.45 eV (55%) on average. One reference was measured in supercritical CO₂, and one is our slope through two measured rates. No barrier of a metal precursor, or on a nitride, was checked. As a rough test of energies, one molecule's ligand exchanges in r²SCAN+rVV10 released this share of a whole cycle's measured heat, which includes the film's condensation: 72% for Al₂O₃. These checks, and any counts of repeated searches, are from calculations in our DFT code, another code. On our DFT code's structures for 81 cases, VASP's barriers and energies differed from that code's by a mean 0.016 eV in r²SCAN+rVV10 (1.4% of their mean size), by 0.009 eV or less in HSE06-D3(BJ) and RPBE (under 1%), and by 0.031 eV in rev-vdW-DF2 (3%). In the 38 quickest of 64 cases that were repeated whole, r²SCAN+rVV10's values differed by a median 0.013 eV (1%). But three of those searches ended with another path or site, and had values up to fourfold, or 1.5 eV, apart. RPBE has no dispersion term, so can put a state that dispersion binds, as it does a large adsorbed molecule, far too high. The methods' agreement is therefore also counted without it. A value “on a cluster” is a hybrid's on the slab, corrected to the named method on a cluster that is cut from it, and so isn't independent of that hybrid's."}], "members": [{"member": "Cl", "r²SCAN+rVV10": -1.26, "HSE06-D3(BJ)": -1.37, "rev-vdW-DF2": -1.13, "RPBE": 0.2}, {"member": "NMe₂", "note": "Its own record lists a doubt.", "r²SCAN+rVV10": -1.36, "HSE06-D3(BJ)": -1.35, "rev-vdW-DF2": -1.26, "RPBE": 0.57, "ωB97M-V on a cluster": -1.33}], "agreement": {"margin": 0.03, "all methods but RPBE and ωB97M-V on a cluster": {"on_each_member's_sign": {"agree": 2, "disagree": 0}, "on_each_pair's_order": {"agree": 0, "disagree": 0, "too_close_to_tell": 1}}, "all methods": {"on_each_member's_sign": {"agree": 0, "disagree": 2}, "on_each_pair's_order": {"agree": 0, "disagree": 1}}, "HSE06-D3(BJ) against r²SCAN+rVV10": {"on_each_member's_sign": {"agree": 2, "disagree": 0}, "on_each_pair's_order": {"agree": 0, "disagree": 0, "too_close_to_tell": 1}, "mean_difference": -0.05, "mean_absolute_difference_as_percent_of_the_mean_size": 4.6, "mean_absolute_difference_in_changes_between_members_as_percent_of_their_mean_size": 120.0}, "rev-vdW-DF2 against r²SCAN+rVV10": {"on_each_member's_sign": {"agree": 2, "disagree": 0}, "on_each_pair's_order": {"agree": 1, "disagree": 0}, "mean_difference": 0.115, "mean_absolute_difference_as_percent_of_the_mean_size": 8.8, "mean_absolute_difference_in_changes_between_members_as_percent_of_their_mean_size": 30.0}, "RPBE against r²SCAN+rVV10": {"on_each_member's_sign": {"agree": 0, "disagree": 2}, "on_each_pair's_order": {"agree": 0, "disagree": 1}, "mean_difference": 1.7, "mean_absolute_difference_as_percent_of_the_mean_size": 129.4, "mean_absolute_difference_in_changes_between_members_as_percent_of_their_mean_size": 470.0}}}, {"quantity": "the reaction energy, in eV", "methods_and_checks": [{"for": ["Cl"], "about": "Plane-wave PAW DFT on slabs in VASP 6.6.1, with no zero-point terms. A learned potential proposed the structures, r²SCAN+rVV10 converged them, and any other method is a single point on those. This sort of step missed our check against measurements. Against 4 measured apparent activation energies, of silanes with silica's OH and of water with Al–CH₃, with zero-point terms added, r²SCAN+rVV10 was off by 0.27 eV on average (31% of their mean size), and too low in 2. On the same structures the error was 0.26 eV (30%) in HSE06-D3(BJ), 0.28 eV (33%) in rev-vdW-DF2, 0.48 eV (56%) in RPBE. Of 5 differences over 0.3 eV between those cases, r²SCAN+rVV10 had the right sign in 3, and was off by 0.45 eV (55%) on average. One reference was measured in supercritical CO₂, and one is our slope through two measured rates. No barrier of a metal precursor, or on a nitride, was checked. As a rough test of energies, one molecule's ligand exchanges in r²SCAN+rVV10 released this share of a whole cycle's measured heat, which includes the film's condensation: 72% for Al₂O₃. These checks, and any counts of repeated searches, are from calculations in our DFT code, another code. On our DFT code's structures for 81 cases, VASP's barriers and energies differed from that code's by a mean 0.016 eV in r²SCAN+rVV10 (1.4% of their mean size), by 0.009 eV or less in HSE06-D3(BJ) and RPBE (under 1%), and by 0.031 eV in rev-vdW-DF2 (3%). In the 38 quickest of 64 cases that were repeated whole, r²SCAN+rVV10's values differed by a median 0.013 eV (1%). But three of those searches ended with another path or site, and had values up to fourfold, or 1.5 eV, apart. RPBE has no dispersion term, so can put a state that dispersion binds, as it does a large adsorbed molecule, far too high. The methods' agreement is therefore also counted without it."}, {"for": ["NMe₂"], "about": "Plane-wave PAW DFT on slabs in VASP 6.6.1, with no zero-point terms. A learned potential proposed the structures, r²SCAN+rVV10 converged them, and any other method is a single point on those. This sort of step missed our check against measurements. Against 4 measured apparent activation energies, of silanes with silica's OH and of water with Al–CH₃, with zero-point terms added, r²SCAN+rVV10 was off by 0.27 eV on average (31% of their mean size), and too low in 2. On the same structures the error was 0.26 eV (30%) in HSE06-D3(BJ), 0.28 eV (33%) in rev-vdW-DF2, 0.48 eV (56%) in RPBE. Of 5 differences over 0.3 eV between those cases, r²SCAN+rVV10 had the right sign in 3, and was off by 0.45 eV (55%) on average. One reference was measured in supercritical CO₂, and one is our slope through two measured rates. No barrier of a metal precursor, or on a nitride, was checked. As a rough test of energies, one molecule's ligand exchanges in r²SCAN+rVV10 released this share of a whole cycle's measured heat, which includes the film's condensation: 72% for Al₂O₃. These checks, and any counts of repeated searches, are from calculations in our DFT code, another code. On our DFT code's structures for 81 cases, VASP's barriers and energies differed from that code's by a mean 0.016 eV in r²SCAN+rVV10 (1.4% of their mean size), by 0.009 eV or less in HSE06-D3(BJ) and RPBE (under 1%), and by 0.031 eV in rev-vdW-DF2 (3%). In the 38 quickest of 64 cases that were repeated whole, r²SCAN+rVV10's values differed by a median 0.013 eV (1%). But three of those searches ended with another path or site, and had values up to fourfold, or 1.5 eV, apart. RPBE has no dispersion term, so can put a state that dispersion binds, as it does a large adsorbed molecule, far too high. The methods' agreement is therefore also counted without it. A value “on a cluster” is a hybrid's on the slab, corrected to the named method on a cluster that is cut from it, and so isn't independent of that hybrid's."}], "members": [{"member": "Cl", "r²SCAN+rVV10": -0.5, "HSE06-D3(BJ)": -0.65, "rev-vdW-DF2": -0.48, "RPBE": 0.15}, {"member": "NMe₂", "note": "Its own record lists a doubt.", "r²SCAN+rVV10": -1.62, "HSE06-D3(BJ)": -1.75, "rev-vdW-DF2": -1.56, "RPBE": -0.83, "ωB97M-V on a cluster": -1.75}], "agreement": {"margin": 0.03, "all methods but RPBE and ωB97M-V on a cluster": {"on_each_member's_sign": {"agree": 2, "disagree": 0}, "on_each_pair's_order": {"agree": 1, "disagree": 0}}, "all methods": {"on_each_member's_sign": {"agree": 1, "disagree": 1}, "on_each_pair's_order": {"agree": 1, "disagree": 0}}, "HSE06-D3(BJ) against r²SCAN+rVV10": {"on_each_member's_sign": {"agree": 2, "disagree": 0}, "on_each_pair's_order": {"agree": 1, "disagree": 0}, "mean_difference": -0.14, "mean_absolute_difference_as_percent_of_the_mean_size": 13.2, "mean_absolute_difference_in_changes_between_members_as_percent_of_their_mean_size": 1.8}, "rev-vdW-DF2 against r²SCAN+rVV10": {"on_each_member's_sign": {"agree": 2, "disagree": 0}, "on_each_pair's_order": {"agree": 1, "disagree": 0}, "mean_difference": 0.04, "mean_absolute_difference_as_percent_of_the_mean_size": 3.8, "mean_absolute_difference_in_changes_between_members_as_percent_of_their_mean_size": 3.6}, "RPBE against r²SCAN+rVV10": {"on_each_member's_sign": {"agree": 1, "disagree": 1}, "on_each_pair's_order": {"agree": 1, "disagree": 0}, "mean_difference": 0.72, "mean_absolute_difference_as_percent_of_the_mean_size": 67.9, "mean_absolute_difference_in_changes_between_members_as_percent_of_their_mean_size": 12.5}}}]}